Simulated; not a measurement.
{"formula": "Na3Eu3Bi2Sb", "space_group": "P-62m", "property": "Mössbauer parameters", "of": {"nucleus": "151Eu"}, "method": {"name": "r²SCAN+rVV10", "program": "dft", "known_error": "In our tests its isomer shifts missed 26 measured ones by 1.3 mm/s on average, of a range of 14."}, "notes": ["The parameters are for atoms at rest. Velocities are for the γ ray of 21.54 keV. The coupling is eQVzz, for the ground level's tabulated quadrupole moment Q of +903 mb (Stone, IAEA, INDC(NDS)-0833, 2021).", "The isomer shift is against EuF₃, from the density at the nucleus by a straight line that is fitted to the measured shifts of 26 sites. It spreads the shifts of Eu(II) about half as widely again as they are measured. For Eu(III) it has held only in oxides and a fluoride. Beside Cl and Br, r²SCAN left that ion partly divalent, and its shift 4 mm/s too low. We haven't compared this nucleus's calculated couplings with measured ones.", "Spin–orbit coupling is left out, which can move the gradients at and beside Eu, Bi and Sb. In our tests it moved some heavy elements' by next to nothing, and Bi's in Bi₂Se₃ by over half.", "The gradients are those of the magnetic state, whose order, uneven filling of the orbitals or slight distortion can give a site a gradient or an asymmetry that the structure's symmetry forbids.", "The remaining notes are on the crystal's structure and ground state.", "r²SCAN can make the volume of a compound of divalent Eu 5% too small.", "r²SCAN puts europium's filled 4f states too high, so the real gap may be much wider than r²SCAN's.", "The ground state's two gaps alone don't show whether spin–orbit coupling has inverted the bands.", "With spin–orbit coupling a gap in r²SCAN+rVV10 is usually too narrow, unless the bands are inverted, so it needn't be nearer the real one than the gap without.", "r²SCAN+rVV10 can choose the wrong magnetic order, or give one to a crystal that really has none."], "structure": {"cell": {"a": 8.167, "c": 4.85}, "sites": [["Na", "3f", 0.2392, 0, 0], ["Eu", "3g", 0.5858, 0, 0.5], ["Bi", "2c", "1/3", "2/3", 0], ["Sb", "1b", 0, 0, 0.5]], "relaxed_in": "r²SCAN+rVV10", "starting_structure": "a calculated one from the Open Quantum Materials Database"}, "values": {"sites": {"Eu": {"isomer_shift_mm_per_s": -11.6, "quadrupole_coupling_mm_per_s": 10.9, "Vzz_1e21_V_per_m2": 8.67, "asymmetry": 0.1, "Vzz_axis": "at right angles to c (towards a neighbouring Sb)"}}}, "ground_state": {"method": "r²SCAN+rVV10", "program": "dft", "energy_above_hull_meV_per_atom": 2, "magnetic_order": "antiferromagnetic"}, "notes_on_the_results": {"notes": ["No hyperfine field is given, since in our tests at Eu and Gd its contact part was 3 to 8 times the whole measured field."]}, "run_times": {"this_property": ["r²SCAN+rVV10 single point with electric field gradients (18 atoms, 180 k-points, spin-polarised): 50 s on 16 vCPUs (Intel Xeon)."]}}